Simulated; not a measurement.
{"formula": "MgBr2·9H2O", "space_group": "C2/c", "property": "effective masses", "method": {"name": "r²SCAN+rVV10 without spin–orbit coupling or phonons, as the bare bands' conductivity masses, averaged over each edge's carriers at 300 K", "program": "The DFT code and BoltzTraP2 26.3.1"}, "notes": ["A carrier's mass is the harmonic mean over directions.", "The distance to the next band is the least at one k-point, among the states within 0.1 eV of the edge.", "A density-of-states mass gives the effective density of states at 300 K, and can lie under the conductivity mass where a band isn't parabolic.", "Values are capped at 50 mₑ. A heavier mass is only rough, and the interpolation's noise can make it far too light.", "Coordinates of k are in the reciprocal axes of the conventional cell.", "The remaining notes are on the crystal's structure and ground state.", "In a crystal of molecules, the gap in r²SCAN+rVV10 was typically 35 to 45% narrower than by G₀W₀ in our tests."], "caution": "Some of these results are doubtful; see the notes after them.", "values": {"electron_mass_mₑ": 0.44, "electron_masses_by_direction_mₑ": {"along b": 0.44, "normal to the bc plane": 0.44, "along c": 0.45}, "electron_density_of_states_mass_mₑ": 0.44, "effective_density_of_conduction_states_at_300_K_per_cm3": 7.3e+18, "conduction_bottom_at": "Γ", "distance_to_the_next_conduction_band_eV": 0.53, "hole_mass_mₑ": 42, "hole_masses_by_direction_mₑ": {"along b": 28, "at 4° from a": 48, "at 4° from the normal to the ab plane": "over 50"}, "hole_density_of_states_mass_mₑ": 20, "effective_density_of_valence_states_at_300_K_per_cm3": 2.2e+21, "valence_top_at": "zone-boundary point k = (1, 0, 0)", "distance_to_the_next_valence_band_eV": 0.0}, "structure": {"cell": {"a": 11.505, "b": 6.307, "c": 16.055, "beta": 91.34}, "sites": [["Mg", "4a", 0, 0, 0], ["O", "4e", 0, 0.1542, 0.25], ["O", "8f", -0.011, 0.2948, 0.0507], ["O", "8f", 0.0083, 0.1278, 0.6214], ["O", "8f", 0.1755, 0.0259, 0.0033], ["O", "8f", 0.1661, 0.463, 0.6128], ["H", "8f", 0.0151, 0.0234, 0.667], ["H", "8f", 0.0529, 0.2262, 0.8616], ["H", "8f", 0.0649, 0.2493, 0.2634], ["H", "8f", 0.0757, 0.3468, 0.4172], ["H", "8f", 0.0566, 0.3767, 0.0712], ["H", "8f", 0.1273, 0.3248, 0.6154], ["H", "8f", 0.1891, 0.5072, 0.1705], ["H", "8f", 0.22, 0.0369, 0.0556], ["H", "8f", 0.2316, 0.0003, 0.959], ["Br", "8f", 0.1862, 0.4683, 0.8182]], "relaxed_in": "r²SCAN+rVV10", "starting_structure": "a calculated one from the Materials Project"}, "ground_state": {"method": "r²SCAN+rVV10", "program": "dft", "energy_above_hull_meV_per_atom": 0, "magnetic_order": "none"}, "notes_on_the_results": {"notes": ["Holes, whose edge lies at the zone-boundary point k = (1, 0, 0): 27.5 mₑ along b, 48.4 at 4° from a and 70 at 4° from the normal to the ab plane, with a harmonic mean of 42.2. Their density-of-states mass, with all bands and valleys, is 19.9 mₑ. At the edge's own wavevector, the next band lies 0.03 eV lower. Among the states within 0.1 eV of the edge, that vertical distance falls to zero."], "on_the_method": {"known_error": "We have no test on crystals of molecules or on bands as narrow as its holes', whose masses depend strongly on the functional, and whose real carriers often hop as small polarons."}}, "run_times": {"this_property": ["r²SCAN+rVV10 single point with band energies, 6 runs (60 atoms, 16 k-points): from 15 s (bands at 36 k-points) to 52 s (bands at 320 k-points) on 16 vCPUs (AMD EPYC), summing to 3.1 min.", "BoltzTraP2, band interpolation and Boltzmann transport (60 atoms, 10 bands, 411 irreducible k-points): 14 s on 4 vCPUs (Intel Xeon).", "Together these used 50 vCPU-minutes."]}}